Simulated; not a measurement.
{"formula": "KCd2Zn2As2P", "space_group": "R-3m", "property": "spin–orbit splittings at the band edges", "method": {"name": "r²SCAN with spin–orbit coupling", "program": "dft", "known_error": "In our tests on 11 semiconductors with no atom heavier than tellurium, r²SCAN's split-off energies were typically 5% under the measured ones (in Carrier and Wei, arXiv:cond-mat/0403409), while its gaps are usually too narrow, and its spin splittings have had only one test against measurement (Sakano et al., arXiv:1205.3005)."}, "notes": ["The bands, and so the gap, were made self-consistent with spin–orbit coupling, with no atom moved.", "The crystal has an inversion, which with time reversal keeps every level twofold, so no band's spins are split."], "values": {"r²SCAN_gap_without_the_coupling_eV": 0.65, "r²SCAN_gap_with_the_coupling_eV": 0.59, "valence_top_at": "Γ", "conduction_bottom_at": "Γ", "valence_spin_splitting_meV": 0, "valence_spin_splitting_coefficient_α_eV_Å": 0, "conduction_spin_splitting_meV": 0, "conduction_spin_splitting_coefficient_α_eV_Å": 0}, "structure": {"cell": {"a": 4.198, "c": 37.362}, "sites": [["K", "3a", 0, 0, 0], ["Cd", "6c", 0, 0, 0.1983], ["Zn", "6c", 0, 0, 0.4061], ["As", "6c", 0, 0, 0.2697], ["P", "3b", 0, 0, 0.5]], "relaxed_in": "r²SCAN", "starting_structure": "a calculated one from the Open Quantum Materials Database"}, "ground_state": {"method": "r²SCAN", "program": "dft", "energy_above_hull_meV_per_atom": 25, "magnetic_order": "none"}, "notes_on_the_results": {"notes": ["Without the coupling, neither edge is a threefold level that lies clear of the other bands, so no split-off energy is given.", "The remaining notes are on the crystal's structure and ground state.", "At its size, the gap in r²SCAN is typically 20 to 40% too narrow, by our tests, and can be under half the real one."]}, "run_times": {"this_property": ["r²SCAN+SOC single point with band energies (8 atoms, 100 k-points, with a search for the band edges over many further k-points): 11 s on 16 vCPUs (Intel Xeon)."]}}